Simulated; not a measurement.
{"formula": "K4Si23", "space_group": "Pm-3n", "property": "relaxed structure and ground state", "method": {"name": "RPBE", "program": "dft", "in_general": "The crystal is relaxed with density functional theory in a plane-wave PAW code, using RPBE, a GGA functional, with spin. DFT starts from a learned potential's guess (PET-MAD or PET-OMat) where that lies near the starting structure, and from the starting structure too where the guess goes far. A few collinear magnetic orders are tried wherever a moment survives, and the relaxation keeps the starting symmetry unless such an order lowers it. All this is at 0 K, for perfectly ordered crystals, without zero-point energy, spin–orbit coupling, a Hubbard U or long-range dispersion forces."}, "structure": {"cell": {"a": 10.422}, "sites": [["K", "2a", 0, 0, 0], ["K", "6c", 0.25, 0, 0.5], ["Si", "6d", 0.25, 0.5, 0], ["Si", "16i", 0.1848, 0.1848, 0.1848], ["Si", "24k", 0, 0.1188, 0.3063]], "relaxed_in": "RPBE", "starting_structure": "a calculated one from the Materials Project", "before_relaxation": {"space_group": "Pm-3n", "cell": {"a": 10.285}, "sites": [["K", "2a", 0, 0, 0], ["K", "6c", 0.25, 0, 0.5], ["Si", "6d", 0.25, 0.5, 0], ["Si", "16i", 0.185, 0.185, 0.185], ["Si", "24k", 0, 0.1184, 0.3066]]}}, "values": {"volume_Å3_per_atom": 20.97, "density_g_per_cm3": 2.35, "formation_energy_eV_per_atom": 0.008, "band_gap_eV": 0.0, "magnetic_order": "none"}, "notes_on_the_results": {"notes": ["Relaxed K₄Si₂₃: space group Pm-3n, 54 atoms in the primitive cell, 20.97 Å³ per atom, 2.35 g/cm³", "Neighbours: K1 has 20 Si (8 at 3.34 and 12 at 3.42 Å). K2 has 24 Si at 3.52 to 4.02 Å. Si1 has 4 Si at 2.44 Å and 4 K at 3.68 Å. Si2 has 4 Si (1 at 2.35 and 3 at 2.41 Å) and 4 K (1 at 3.34 and 3 at 3.87 Å) [12 more Si at 3.85 to 3.92 Å]. Si3 has 4 Si (2 at 2.41, 1 at 2.44 and 1 at 2.48 Å) and 4 K (1 at 3.42, 2 at 3.52 and 1 at 4.02 Å) [10 more Si at 3.87 to 3.95 Å].", "Formation energy: 0.008 eV per atom, from bcc K (space group Im-3m) and Si (space group Fd-3m).", "Magnetism: no moments survive from a start with parallel spins.", "Band gap (RPBE): none, so it is a metal. Its Fermi level lies about 0.6 eV above a gap of about 1.2 eV, with 8 electrons between them for every 54 atoms. The density of states at the Fermi level, averaged over about 0.1 eV, is 0.42 per eV per atom."]}, "run_times": {"this_calculation": ["The learned potential PET-MAD, first guess at the structure, which DFT may not use (54 atoms): 16 s on 4 vCPUs (Intel Xeon).", "RPBE single point, 3 runs (54 atoms): from 12 s (3×3×3 k-mesh, spin-polarised) to 14 s (5×5×5 k-mesh) on 16 vCPUs, summing to 39 s.", "RPBE single point (54 atoms, 32 k-points, light settings): 26 s on 4 vCPUs (Intel Xeon).", "RPBE relaxation (54 atoms, 54 k-points, 4 steps): 9 s on 16 vCPUs (AMD EPYC).", "RPBE single point with band energies (54 atoms, 54 k-points, bands at 19 k-points): 17 s on 16 vCPUs (AMD EPYC).", "Together these used 20 vCPU-minutes."]}}